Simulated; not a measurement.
{"formula": "Cs3OsH7", "space_group": "Fmm2", "property": "Bader charges", "method": {"name": "r²SCAN, with Bader's analysis of the density", "program": "our DFT code", "known_error": "In our tests on over 100 crystals, our DFT code's and VASP's mean charges of an element differed by 0.01 e in the median, and by about 0.3 e at most, in perchlorates, where our DFT code's match a calculation with all the electrons."}, "notes": ["Sites are numbered by element in the order of the structure's list, and are given only where an element's atoms differ by 0.05 e or more.", "A Bader charge is not an oxidation state: in a salt it's usually smaller, and in an alloy it also counts how the atoms share the space.", "Our own script averages the atoms' charges, and gives any maximum of the density on a bond between two like atoms of a non-metal or metalloid to those atoms.", "The values leave out spin–orbit coupling.", "The remaining notes are on the crystal's structure and ground state.", "The gap in r²SCAN is typically 20 to 30% too narrow, by our tests.", "With spin–orbit coupling a gap in r²SCAN is usually too narrow, so it needn't be nearer the real one than the gap without."], "structure": {"cell": {"a": 9.026, "b": 9.778, "c": 8.857}, "sites": [["Cs", "4a", 0, 0, 0], ["Cs", "8b", 0.25, 0.25, 0.2393], ["Os", "4a", 0, 0, 0.4844], ["H", "4a", 0, 0, 0.675], ["H", "8c", 0, 0.1774, 0.485], ["H", "8d", 0.106, 0, 0.3307], ["H", "8d", 0.1783, 0, 0.539]], "relaxed_in": "r²SCAN", "starting_structure": "a calculated one from the Alexandria database"}, "values": {"mean_charges_e": {"Cs": 0.79, "Os": 0.49, "H": -0.41}, "charges_of_unlike_sites_e": {"H1": -0.4, "H2": -0.48, "H3": -0.36, "H4": -0.39}, "mean_basin_volumes_Å3": {"Cs": 36.5, "Os": 19.5, "H": 9.5}}, "ground_state": {"method": "r²SCAN", "program": "our DFT code", "energy_above_hull_meV_per_atom": 0, "magnetic_order": "none"}, "run_times": {"this_property": ["Our DFT code, r²SCAN single point with Bader charges (11 atoms, 6×6×6 k-mesh): 17 s on 4 vCPUs (Intel Xeon)."]}}